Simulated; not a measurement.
{"material": "Hf0.5Zr0.5O2 with Zn on 3.12% of the cation sites and compensating vacancies on 1.56% of the O sites, as a (001) film at 0% biaxial strain", "wanted": "its permittivity, stiffness and piezoelectric constants", "series": ["Hf0.5Zr0.5O2 with 1 X on cation sites and 1 anion vacancy, in a cell of 32 formula units, as a (001) film at 0% strain: the element X changes", "Hf0.5Zr0.5O2 with 1 Zn on cation sites and 1 anion vacancy, in a cell of 32 formula units, as a (001) film: the strain changes"], "method": "Plane-wave PAW DFT in our DFT code, at 0 K, in a neutral periodic cell of 32 formula units, Zr16Hf15ZnO63, with a smooth cutoff centred at 570 eV (510 in HSE06). Structures were searched with the learned potential PET-MAD, and relaxed on the forces of r²SCAN+rVV10. The cations are in one fixed quasi-random arrangement. Vacancies and guest anions are on the lowest sites that a search of each stress-free phase found. The search for the tetragonal phase leans against forms in which Hf and Zr lose their eighth bond, so such a form can lie lower. The film is a bulk cell with no surfaces, whose plane is held at this strain from the same composition's stress-free polar phase (positive is tensile). It can stretch and shear out of that plane. The other phases are clamped to that plane, each in the lowest of the orientations that fit it best. One that wasn't found may last in an orientation that fits less well. Values in r²SCAN, PBEsol and LDA are each relaxed again in that functional, on its own lattice. Gaps are between the last filled and the first empty level on four k-points that include Γ, after a search for lower electronic states, and HSE06's are on the r²SCAN+rVV10 structures. Optical permittivities and Born charges are by perturbation theory, on k-points that our DFT code refines. The ions' harmonic response, the stiffness and the Berry phases are by finite differences on the k-point (¼, ¼, ¼).", "definitions": "Permittivities are relative and at fixed strain, stiffnesses are at fixed field, and piezoelectric constants are the proper ones. All are those of one domain, with no part from moving walls, hopping defects or a change of phase. Axes 1, 2 and 3 are x, y and z, which lie along or near each cell's a, b and c. In the polar phase a is the long axis, and c points along the polarisation as counted from the fluorite structure. The tetragonal phase has a cell like the fluorite's, and its fourfold axis is that of its largest shift, which is usually a. d33f is along the normal of the film, with the plane across it clamped. A mean is a third of the trace. Stiffnesses are the slopes of the stress in the strained state, and C13 is that of σ3. The effective polar frequency is that at which one vibration with all the Born charges' strength would give the ions' part of the permittivity. The shifts are means along axis 3, for a field or a strain along it, and linearity is tested only there. Coordinations are Hoppe's effective ones.", "known_errors": ["Mean errors of r²SCAN+rVV10 against measurements at room temperature, with marks that were set beforehand: monoclinic and polar fluorites' static permittivity, 17% on 4 values (mark 25%); bulk yttria-stabilised zirconia's static permittivity, 21% on 4 values (mark 20%) and 44% on 1 change with doping, which misses; doped tetragonal and cubic films' static permittivity, 41% on 6 values (mark 25%), which misses; yttria-stabilised zirconia's optical permittivity, 9% on 1 value (mark 10%).", "For HfO2 and its alloys alone, the sizes were off by these amounts: static permittivity −31 to +145% (8 values).", "For ZrO2 and its alloys alone, the sizes were off by these amounts: static permittivity −11 to +27% (6 values); optical permittivity +9% (1 value).", "Laboratories differ by up to about half on these permittivities. Stiffnesses, piezoelectric constants, strained films and uncompensated vacancies weren't checked against measurements.", "Against denser k-meshes, in one or two doped cells, the semilocal permittivities, stiffnesses and e33 moved by 0.2% at most, and the shears' e by under 2%, but the one k-point splits tetragonal HfO2's two equal principal values by up to 6%.", "In 16 polar cells VASP, along our DFT code's patterns of shifts, differed on average by 2.9% in the ions' part of ε33, 3.7% in e33 and 0.6% in C33.", "In 3 doped hafnias, the standard deviation between two or three quasi-random arrangements was 0 to 2% in the monoclinic phase's mean static permittivity, 1 to 5% in the polar one's, 18 to 39% in the tetragonal one's and 7 to 43% in e33.", "In 5 doped zirconias, the standard deviation between two or three quasi-random arrangements was 0 to 1% in the monoclinic phase's mean static permittivity, 1 to 10% in the polar one's, 2 to 7% in the tetragonal one's and 3 to 32% in e33."], "doubts": ["Some of these results are doubtful; see the notes after them."], "phases": {"polar orthorhombic (Pca2₁)": {"mean_static_permittivity": {"r²SCAN+rVV10": 23.0, "r²SCAN": 23.7, "PBEsol": 24.3, "LDA": 23.0}, "static_permittivity_normal_to_the_film": {"r²SCAN+rVV10": 24.8, "r²SCAN": 25.5, "PBEsol": 25.6, "LDA": 24.3}, "static_permittivity_11_22_33": {"r²SCAN+rVV10": [19.9, 24.4, 24.8], "r²SCAN": [20.3, 25.3, 25.5], "PBEsol": [21.1, 26.2, 25.6], "LDA": [20.0, 24.7, 24.3]}, "mean_optical_permittivity": {"r²SCAN+rVV10": 4.86, "r²SCAN": 4.83, "PBEsol": 5.29, "LDA": 5.29}, "e33_C_per_m2": {"r²SCAN+rVV10": -1.39, "r²SCAN": -1.23, "PBEsol": -1.32, "LDA": -1.51}, "e31_C_per_m2": {"r²SCAN+rVV10": -1.53, "r²SCAN": -1.78, "PBEsol": -1.48, "LDA": -1.16}, "e32_C_per_m2": {"r²SCAN+rVV10": -1.67, "r²SCAN": -1.65, "PBEsol": -1.6, "LDA": -1.57}, "e15_C_per_m2": {"r²SCAN+rVV10": -0.21, "r²SCAN": -0.26, "PBEsol": -0.21, "LDA": -0.14}, "e24_C_per_m2": {"r²SCAN+rVV10": 0.65, "r²SCAN": 0.64, "PBEsol": 0.68, "LDA": 0.71}, "d33f_pm_per_V": {"r²SCAN+rVV10": -3.62, "r²SCAN": -3.18, "PBEsol": -3.57, "LDA": -3.96}, "C11_C22_C33_GPa": {"r²SCAN+rVV10": [368, 385, 385], "r²SCAN": [347, 384, 387], "PBEsol": [354, 369, 370], "LDA": [388, 388, 383]}, "C23_C13_C12_GPa": {"r²SCAN+rVV10": [128, 112, 142], "r²SCAN": [127, 104, 132], "PBEsol": [125, 111, 138], "LDA": [133, 127, 157]}, "C44_C55_C66_GPa": {"r²SCAN+rVV10": [85, 84, 121], "r²SCAN": [83, 79, 116], "PBEsol": [79, 79, 114], "LDA": [83, 86, 123]}, "gap_eV": {"r²SCAN+rVV10": 3.95, "r²SCAN": 4.02, "PBEsol": 3.55, "LDA": 3.52, "HSE06": 5.14}, "lattice_constants_A": {"r²SCAN+rVV10": [5.243, 5.038, 5.076], "r²SCAN": [5.26, 5.049, 5.09], "PBEsol": [5.236, 5.033, 5.069], "LDA": [5.19, 4.995, 5.027]}, "what_explains_them_in_r²SCAN+rVV10": {"volume_per_cation_site_A3": 33.52, "density_g_per_cm3": 8.065, "by_element": {"Zn": {"coordination": 5.0, "bond_A": 2.086, "bader_charge_e": 1.37, "mean_born_charge_e": 2.4, "shift_against_O_pm_per_MV_per_cm": 1.29, "shift_against_O_pm_per_percent_of_strain": -2.56}, "Hf": {"coordination": 6.7, "bond_A": 2.127, "bader_charge_e": 2.73, "mean_born_charge_e": 5.22, "shift_against_O_pm_per_MV_per_cm": 0.79, "shift_against_O_pm_per_percent_of_strain": -0.97}, "Zr": {"coordination": 6.7, "bond_A": 2.143, "bader_charge_e": 2.69, "mean_born_charge_e": 5.3, "shift_against_O_pm_per_MV_per_cm": 0.85, "shift_against_O_pm_per_percent_of_strain": -1.05}, "O": {"coordination": 3.4, "bond_A": 2.133, "bader_charge_e": -1.35, "mean_born_charge_e": -2.63}}, "mean_stress_in_the_plane_GPa": 0.0, "anions'_mean_polar_shift_A": 0.272, "vacancies'_and_guest_anions'_sites": [{"what": "anion vacancy", "bonded_sites": ["Hf", "Zn", "Zr"], "nearest_dopant_A": 2.0}], "effective_polar_frequency_per_cm": 305, "ions'_part_of_the_permittivity_33": {"linear": 20.1, "between fields of ±1 MV/cm": 20.1}, "with_the_ions_clamped": {"e33_C_per_m2": 0.6, "C33_GPa": 431}, "ions'_part_of_e33_C_per_m2": {"linear": -1.99, "between strains of ±0.5%": -2.0}}}, "tetragonal (P4₂/nmc)": {"orientation": "It has its fourfold axis in the film's plane.", "mean_static_permittivity": {"r²SCAN+rVV10": 55.7, "r²SCAN": 39.9, "PBEsol": 62.9, "LDA": 52.8}, "static_permittivity_normal_to_the_film": {"r²SCAN+rVV10": 75.6, "r²SCAN": 52.0, "PBEsol": 81.4, "LDA": 69.2}, "static_permittivity's_principal_values": {"r²SCAN+rVV10": [18.8, 68.0, 80.3], "r²SCAN": [19.6, 47.4, 52.5], "PBEsol": [20.1, 77.0, 91.5], "LDA": [19.6, 64.0, 74.8]}, "mean_optical_permittivity": {"r²SCAN+rVV10": 4.87, "r²SCAN": 4.83, "PBEsol": 5.3, "LDA": 5.32}, "gap_eV": {"r²SCAN+rVV10": 4.51, "r²SCAN": 4.5, "PBEsol": 4.07, "LDA": 4.06, "HSE06": 5.66}, "lattice_constants_A": {"r²SCAN+rVV10": [5.243, 5.038, 5.07], "r²SCAN": [5.26, 5.049, 5.091], "PBEsol": [5.236, 5.033, 5.062], "LDA": [5.19, 4.995, 5.014]}, "share_of_Hf_and_Zr_with_eight_bonds_of_those_that_vacancies_allow": {"r²SCAN+rVV10": 0.92, "r²SCAN": 0.63, "PBEsol": 0.88, "LDA": 1.0}, "what_explains_them_in_r²SCAN+rVV10": {"angles_deg": [89.7, 90.3, 90.0], "volume_per_cation_site_A3": 33.48, "density_g_per_cm3": 8.076, "by_element": {"Zn": {"coordination": 3.6, "bond_A": 1.963, "bader_charge_e": 1.35, "mean_born_charge_e": 2.3, "shift_against_O_pm_per_MV_per_cm": 3.8}, "Hf": {"coordination": 6.3, "bond_A": 2.124, "bader_charge_e": 2.73, "mean_born_charge_e": 5.25, "shift_against_O_pm_per_MV_per_cm": 3.16}, "Zr": {"coordination": 6.5, "bond_A": 2.146, "bader_charge_e": 2.69, "mean_born_charge_e": 5.36, "shift_against_O_pm_per_MV_per_cm": 3.05}, "O": {"coordination": 3.2, "bond_A": 2.132, "bader_charge_e": -1.36, "mean_born_charge_e": -2.65}}, "mean_stress_in_the_plane_GPa": 0.5, "anions'_mean_tetragonal_shift_along_a_b_c_A": [0.28, 0.02, 0.01], "vacancies'_and_guest_anions'_sites": [{"what": "anion vacancy", "bonded_sites": ["Hf", "Hf", "Zn", "Zr"], "nearest_dopant_A": 2.1}], "effective_polar_frequency_per_cm": 182, "ions'_part_of_the_permittivity_33": {"linear": 70.6, "between fields of ±1 MV/cm": 72.8}}}, "monoclinic (P2₁/c)": {"orientation": "It has its long axis (when stress-free) along the film's normal and its twofold axis in the film's plane.", "mean_static_permittivity": {"r²SCAN+rVV10": 18.4, "r²SCAN": 18.8, "PBEsol": 19.3, "LDA": 18.3}, "static_permittivity_normal_to_the_film": {"r²SCAN+rVV10": 15.6, "r²SCAN": 16.0, "PBEsol": 16.3, "LDA": 15.4}, "static_permittivity's_principal_values": {"r²SCAN+rVV10": [15.3, 19.7, 20.2], "r²SCAN": [15.7, 20.3, 20.5], "PBEsol": [16.0, 20.8, 21.2], "LDA": [15.1, 19.5, 20.3]}, "mean_optical_permittivity": {"r²SCAN+rVV10": 4.72, "r²SCAN": 4.69, "PBEsol": 5.11, "LDA": 5.12}, "gap_eV": {"r²SCAN+rVV10": 4.26, "r²SCAN": 4.3, "PBEsol": 3.73, "LDA": 3.72, "HSE06": 5.41}, "lattice_constants_A": {"r²SCAN+rVV10": [5.243, 5.038, 5.269], "r²SCAN": [5.26, 5.049, 5.298], "PBEsol": [5.236, 5.033, 5.279], "LDA": [5.19, 4.995, 5.227]}, "what_explains_them_in_r²SCAN+rVV10": {"angles_deg": [98.7, 89.9, 90.0], "volume_per_cation_site_A3": 34.39, "density_g_per_cm3": 7.862, "by_element": {"Zn": {"coordination": 5.5, "bond_A": 2.12, "bader_charge_e": 1.37, "mean_born_charge_e": 2.45, "shift_against_O_pm_per_MV_per_cm": 0.81}, "Hf": {"coordination": 6.7, "bond_A": 2.123, "bader_charge_e": 2.72, "mean_born_charge_e": 5.16, "shift_against_O_pm_per_MV_per_cm": 0.42}, "Zr": {"coordination": 6.6, "bond_A": 2.135, "bader_charge_e": 2.68, "mean_born_charge_e": 5.23, "shift_against_O_pm_per_MV_per_cm": 0.45}, "O": {"coordination": 3.4, "bond_A": 2.129, "bader_charge_e": -1.35, "mean_born_charge_e": -2.6}}, "mean_stress_in_the_plane_GPa": -0.8, "vacancies'_and_guest_anions'_sites": [{"what": "anion vacancy", "bonded_sites": ["Hf", "Zn", "Zr"], "nearest_dopant_A": 2.1}], "effective_polar_frequency_per_cm": 347, "ions'_part_of_the_permittivity_33": {"linear": 11.1, "between fields of ±1 MV/cm": 11.1}}}}, "r²SCAN+rVV10_structure_of_the_polar_phase": {"cell_A": [[10.486, 0.0, 0.0], [0.0, 10.076, 0.0], [-0.002, 0.009, 10.152]], "fractional_positions": {"Zn": "0.9677 0.9782 0.9802", "Hf": "0.9831 0.9907 0.5038; 0.0161 0.7616 0.2500; 0.9831 0.4953 0.5027; 0.0156 0.2578 0.7478; 0.7337 0.7594 0.5000; 0.7326 0.2576 0.5001; 0.5161 0.7583 0.7495; 0.5163 0.7603 0.2518; 0.4892 0.4943 0.9987; 0.4835 0.4920 0.4983; 0.5182 0.2594 0.7489; 0.2634 0.9886 0.2528; 0.2314 0.7611 0.0034; 0.2324 0.7596 0.5020; 0.2521 0.2627 0.9886", "Zr": "0.0134 0.7607 0.7542; 0.9864 0.4874 0.9994; 0.0103 0.2634 0.2659; 0.7660 0.9915 0.7489; 0.7728 0.9896 0.2468; 0.7353 0.7581 0.0021; 0.7658 0.4904 0.7515; 0.7657 0.4940 0.2495; 0.7384 0.2538 0.0021; 0.4834 0.9896 0.0012; 0.4833 0.9897 0.5016; 0.5172 0.2574 0.2506; 0.2612 0.9892 0.7562; 0.2651 0.4970 0.7473; 0.2651 0.4936 0.2459; 0.2361 0.2575 0.4995", "O": "0.8598 0.8488 0.8684; 0.8823 0.8533 0.6220; 0.8682 0.8557 0.3758; 0.8790 0.8435 0.1266; 0.9353 0.5860 0.8204; 0.8166 0.5905 0.5697; 0.9340 0.5905 0.3216; 0.8157 0.5835 0.0653; 0.8698 0.3499 0.8752; 0.8831 0.3548 0.6244; 0.8655 0.3569 0.3785; 0.8889 0.3537 0.1280; 0.9327 0.0885 0.8027; 0.8134 0.0877 0.5635; 0.9368 0.0890 0.3237; 0.8386 0.0946 0.0723; 0.6124 0.8932 0.8754; 0.6322 0.8921 0.6248; 0.6169 0.8938 0.3755; 0.6332 0.8958 0.1254; 0.6812 0.6577 0.8191; 0.5663 0.6594 0.5685; 0.6834 0.6610 0.3203; 0.5665 0.6596 0.0741; 0.6180 0.3933 0.8749; 0.6333 0.3936 0.6243; 0.6159 0.3941 0.3757; 0.6371 0.3924 0.1241; 0.6811 0.1584 0.8218; 0.5663 0.1592 0.5713; 0.6866 0.1607 0.3181; 0.5695 0.1560 0.0714; 0.3647 0.8548 0.8770; 0.3811 0.8543 0.6273; 0.3664 0.8534 0.3764; 0.3843 0.8555 0.1265; 0.4344 0.5916 0.8201; 0.3178 0.5910 0.5681; 0.4332 0.5893 0.3174; 0.3160 0.5863 0.0661; 0.3725 0.3595 0.8695; 0.3854 0.3556 0.6222; 0.3647 0.3571 0.3709; 0.3906 0.3565 0.1192; 0.4277 0.0963 0.8258; 0.3149 0.0896 0.5734; 0.4322 0.0896 0.3211; 0.3049 0.0908 0.0724; 0.1136 0.8927 0.8827; 0.1313 0.8950 0.6285; 0.1164 0.8944 0.3804; 0.1383 0.8862 0.1341; 0.1830 0.6618 0.8228; 0.0687 0.6592 0.5731; 0.1847 0.6590 0.3237; 0.0720 0.6476 0.0794; 0.1218 0.3942 0.8747; 0.1337 0.3940 0.6238; 0.1148 0.3984 0.3752; 0.1343 0.3574 0.1214; 0.1776 0.1584 0.8293; 0.0660 0.1617 0.5673; 0.1799 0.1583 0.3175"}}, "notes_on_the_results": {"doubts": ["In r²SCAN the tetragonal cell has distorted with the cell's own period, and only 63% of the Hf and Zr that could have eight bonds keep them. That can halve its permittivity. The other methods are in a less distorted form."]}, "run_times": ["one phase's search with PET-MAD, and its r²SCAN+rVV10 relaxations in our DFT code, 6 runs (95 atoms): 557 to 2,485 s each on 4 vCPUs (AMD EPYC).", "one phase's r²SCAN+rVV10 relaxations in our DFT code as a clamped film, with starts and steps from PET-MAD, 3 runs (95 atoms): 172 to 354 s each on 8 vCPUs (AMD EPYC).", "r²SCAN+rVV10 relaxations and responses to fields and strains, for 3 phases, in our DFT code (95 atoms): 3,063 s on 16 vCPUs (AMD EPYC).", "the phases relaxed again in r²SCAN, in our DFT code, with steps from PET-MAD (95 atoms): 360 s on 8 vCPUs (Intel Xeon).", "r²SCAN relaxations and responses to fields and strains, for 3 phases, in our DFT code (95 atoms): 1,194 s on 16 vCPUs (AMD EPYC).", "the phases relaxed again in PBEsol, in our DFT code, with steps from PET-MAD (95 atoms): 173 s on 8 vCPUs (Intel Xeon).", "PBEsol relaxations and responses to fields and strains, for 3 phases, in our DFT code (95 atoms): 2,241 s on 16 vCPUs (Intel Xeon).", "the phases relaxed again in LDA, in our DFT code, with steps from PET-MAD (95 atoms): 220 s on 8 vCPUs (Intel Xeon).", "LDA relaxations and responses to fields and strains, for 3 phases, in our DFT code (95 atoms): 1,240 s on 16 vCPUs (Intel Xeon 6975P-C).", "HSE06 single points in our DFT code, with a search for lower electronic states (95 atoms): 28 s on one H100."]}